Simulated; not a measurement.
{"material": "amorphous Ge₆₀Bi₃₄Si₆ oxide", "nominal_atomic_percent": {"Bi": 12.01, "Ge": 21.2, "O": 64.66, "Si": 2.12}, "how_its_cells_were_made": "The learned potential PET-MAD-S 1.6 cooled 6 melts of about 99 atoms (starting temperature 3400 to 4100 K) at 75 to 91 K/ps, with its pressure corrected to DFT's, to 45% of their starting temperature, and then to 300 K in a few ps. VASP, in r²SCAN+rVV10 without spin, then relaxed each glass's atoms and volume at 0 K. Springs kept the hot anions from pairing. So fast a quench leaves more disorder than a real glass has, and the composition may really crystallise or unmix.", "cell": "Number 2 of 6. One cell's values scatter about the glass's.", "atoms_in_the_cell": {"Bi": 12, "Ge": 21, "O": 64, "Si": 2}, "structure": {"method": "A learned potential's quench, last relaxed in r²SCAN+rVV10 by our DFT code.", "cubic_cell_side_angstrom": 11.247, "positions_angstrom": {"Bi": [[7.53, 5.73, 0.87], [10.71, 6.75, 3.99], [5.82, 9.04, 6.66], [8.62, 3.81, 6.1], [1.87, 4.05, 5.71], [3.47, 10.49, 9.13], [6.63, 1.0, 7.56], [8.01, 0.92, 0.35], [9.2, 9.85, 5.35], [0.44, 0.83, 7.96], [2.62, 8.55, 2.38], [1.89, 9.07, 5.79]], "Ge": [[8.12, 6.92, 8.5], [1.25, 7.9, 9.94], [4.94, 10.42, 3.6], [8.95, 8.75, 1.76], [11.11, 3.76, 2.36], [5.37, 6.65, 3.42], [8.95, 1.77, 3.62], [8.9, 10.25, 8.66], [11.07, 6.85, 7.24], [3.03, 5.58, 10.67], [11.15, 9.96, 11.09], [5.04, 7.67, 9.66], [1.5, 1.48, 0.7], [0.54, 0.82, 4.63], [0.23, 3.99, 10.52], [5.99, 8.68, 0.96], [8.53, 3.86, 9.52], [5.02, 3.96, 6.03], [3.7, 3.23, 8.7], [4.71, 1.9, 0.0], [3.68, 1.93, 3.9]], "O": [[1.25, 5.37, 10.22], [10.77, 8.11, 6.01], [10.4, 0.74, 3.56], [5.94, 0.71, 0.25], [6.04, 6.71, 5.02], [1.23, 8.06, 3.89], [8.43, 1.77, 5.29], [3.23, 1.33, 0.76], [10.08, 10.73, 7.38], [2.62, 7.37, 10.9], [10.1, 10.83, 9.95], [7.72, 0.24, 9.26], [3.74, 7.16, 3.44], [0.7, 4.88, 3.35], [3.31, 9.84, 4.12], [1.14, 7.4, 8.25], [5.51, 5.03, 2.74], [6.49, 7.51, 2.38], [8.01, 5.59, 9.82], [3.75, 5.11, 5.71], [7.59, 10.32, 7.08], [4.38, 6.03, 9.6], [6.22, 7.14, 11.2], [2.13, 1.16, 4.02], [4.83, 9.56, 2.06], [5.21, 3.35, 0.87], [8.63, 5.84, 4.72], [7.78, 1.26, 2.49], [3.93, 8.53, 8.47], [5.01, 10.87, 7.58], [10.59, 4.33, 0.77], [10.28, 3.76, 9.28], [8.97, 8.49, 8.89], [5.11, 3.72, 7.77], [6.61, 3.9, 5.38], [3.38, 5.32, 1.16], [9.07, 7.09, 1.2], [0.27, 1.85, 6.03], [1.36, 9.68, 9.79], [1.04, 11.07, 0.71], [11.17, 8.14, 11.07], [9.74, 6.16, 8.05], [7.96, 3.12, 8.06], [6.49, 7.79, 8.6], [7.51, 9.57, 1.05], [7.96, 3.09, 10.96], [0.84, 2.35, 2.05], [3.46, 3.37, 2.95], [0.93, 2.35, 10.52], [9.61, 3.39, 3.25], [3.31, 3.83, 10.27], [4.16, 2.43, 5.51], [7.97, 8.14, 6.0], [2.26, 3.15, 7.72], [9.23, 8.58, 3.48], [4.96, 9.11, 10.77], [0.46, 10.4, 5.1], [4.84, 0.87, 3.2], [4.52, 1.79, 9.45], [7.43, 5.92, 7.09], [6.21, 10.08, 4.68], [2.08, 10.87, 7.37], [0.49, 5.69, 6.09], [10.08, 9.98, 1.29]], "Si": [[7.56, 6.63, 5.61], [4.34, 4.25, 1.9]]}}, "density": {"method": "The volume that VASP's r²SCAN+rVV10 gave after the learned potential's quench.", "known_error": "It was 4% from the measured density (root mean square) in 45 oxide glasses and dense films.", "g_per_cm3": 5.97}, "thermal_conductivity": {"method": "Calculated by the harmonic theory of Allen and Feldman, in r²SCAN+rVV10 without spin, by our plane-wave PAW DFT code. That relaxed the cell's atoms again at its volume, to 0.003 eV/Å, and found its force constants by perturbation theory, at 500 eV and Γ. They were interpolated to 4×4×4 wavevectors, with the long-ranged forces of the Born charges. A mode's diffusivity sums its couplings to the others by the heat flux, and we gave that sum's delta function a Gaussian's standard deviation of 1 meV, which is four spacings of the lower half of the modes. The modes have Bose–Einstein statistics, and the structure is frozen at every temperature. Anharmonicity, the long free paths of sound waves, any electrons' heat and a film's interfaces are left out.", "known_error": "It usually reads low, and it failed its check on films. For about 55 bulk oxide glasses at room temperature, it gave a median 0.8 of the measured value, and 0.65 to 1.1 for eight in ten. About a quarter of those were measured as diffusivities, which we multiplied by our own heat capacities. For 19 oxide and nitride films the median was 0.8 too, but that range was 0.5 to 1.6, and it predicted the changes between one laboratory's films no better than assuming none. In–Zn and In–Ga–Zn oxides read 0.45 to 0.75, and no oxide of Hf or Zr could be checked. Other temperatures are nearly unchecked, and the cold values can be much lower still, as Si₃N₄'s was at 100 K.", "at_300_k_w_per_m_k": 0.557, "along_x_y_and_z_at_300_k_w_per_m_k": [0.568, 0.538, 0.567], "by_temperature_w_per_m_k": {"100 K": 0.332, "150 K": 0.425, "200 K": 0.486, "250 K": 0.528, "300 K": 0.557, "400 K": 0.595, "500 K": 0.616, "600 K": 0.63}}, "dielectric_response": {"method": "Perturbation theory in r²SCAN+rVV10 by our DFT code, on a shifted 2×2×2 mesh, with the ions' part from the harmonic modes at Γ. One soft mode can dominate that part in a cell.", "known_error": "These weren't themselves checked against measurements. In 356 oxide cells both constants were a median 2% above those of a method in VASP, whose static constant erred by about 25% against measured oxides. That one was 1.6 to 1.8 times too high for five of nine films with much La or Zr, and only 0.4 to 0.6 of the four highest measured constants, those of Nb₂O₅, SrTa₂O₆, LaLuO₃ and a bismuth borate.", "electronic_dielectric_constant": 3.78, "static_dielectric_constant": 17.6, "mean_born_charges_e": {"Bi": 4.02, "Ge": 3.58, "O": -2.03, "Si": 3.4}}, "run_times": ["r²SCAN+rVV10 relaxation, perturbation theory with a field and Allen–Feldman sums in our DFT code (99 atoms): 672 s on 16 vCPUs (AMD EPYC)."]}